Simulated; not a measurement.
{"formula": "K2MgB4N4H20", "space_group": "I4_1/a", "property": "band gap", "method": {"name": "HSE06, without phonons or spin–orbit coupling, but for the values that name the coupling", "program": "dft"}, "notes": ["Coordinates of k are in the reciprocal axes of the conventional cell."], "structure": {"origin_choice": 2, "cell": {"a": 9.523, "c": 13.433}, "sites": [["K", "8c", 0, 0, 0], ["Mg", "4b", 0, 0.25, 0.625], ["B", "16f", 0.0217, -0.0092, 0.7545], ["N", "16f", 0.1114, 0.1211, 0.7217], ["H", "16f", -0.0072, 0.0906, 0.316], ["H", "16f", 0.076, 0.4257, 0.1765], ["H", "16f", 0.0717, 0.3872, 0.4669], ["H", "16f", 0.095, 0.4704, 0.7822], ["H", "16f", 0.1596, 0.4557, 0.5564]], "relaxed_in": "r²SCAN", "starting_structure": "a measured one from the Crystallography Open Database"}, "values": {"band_gap_eV": 6.33, "gap_type": "indirect", "valence_top_at": "zone-boundary point k = (0, 0, 1)", "conduction_bottom_at": "Γ", "least_direct_gap_eV": 6.4, "least_direct_gap_at": "Γ", "band_gap_with_spin_orbit_eV": 6.32}, "ground_state": {"method": "r²SCAN", "program": "dft", "energy_above_hull_meV_per_atom": 34, "band_gap_eV": 5.38, "magnetic_order": "none"}, "notes_on_the_results": {"notes": ["The gap with spin–orbit coupling is HSE06's, less the 0.01 eV that the coupling takes from the gap in r²SCAN on this structure."], "on_the_method": {"known_error": "In our tests on 19 crystals other than halides to which it gave over 6 eV, HSE06 missed the measured gap, mostly an edge of absorption, by 0.65 eV on average, and was usually too narrow."}}, "run_times": {"this_property": ["HSE06 single point with band energies (62 atoms, 2×2×2 k-mesh, bands at 1 k-point): 21 s on 16 vCPUs (AMD EPYC).", "r²SCAN+SOC single point with band energies (62 atoms, 16 k-points, with a search for the band edges over many further k-points): 25 s on 16 vCPUs (AMD EPYC).", "Together these used 12 vCPU-minutes.", "Of these, the runs added for a study of the band edges with spin–orbit coupling (methods run: r²SCAN+SOC) used 6.7 vCPU-minutes.", "A calculation may also rest on runs that weren't added for it."]}}